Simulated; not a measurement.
{"formula": "Cs2CrTiS4", "space_group": "Fddd", "property": "refractive index and optical absorption", "method": {"name": "r²SCAN+rVV10 by independent particles, moved to HSE06's gap, without excitons, local fields, phonons or spin–orbit coupling", "program": "dft", "known_error": "We have no test on magnets, and in our tests on 54 other crystals with direct gaps over 1.2 eV, it missed the refractive index measured below the gap by 3% on average."}, "notes": ["HSE06 can open a false gap in a magnetic chalcogenide, pnictide or intermetallic compound of V, Cr, Fe, Co or Ni that is really a metal, or make a real gap far too wide: in one of our tests three times the measured one.", "The onsets share the error of HSE06's gap. In our tests on 44 magnetic insulators of 3d metals, HSE06 missed the measured gap, mostly an edge of absorption, by 0.7 eV on average, and was usually too wide.", "The remaining notes are on the crystal's structure and ground state.", "Without a U, the gap in r²SCAN+rVV10 of a compound with moments on an open d shell can be several times too narrow.", "r²SCAN+rVV10 can choose the wrong magnetic order, or give one to a crystal that really has none."], "caution": "Some of these results are doubtful; see the notes after them.", "values": {"refractive_index_at_long_wavelengths": 2.1, "electronic_permittivity": 4.42, "refractive_index_at_589_nm": 2.16, "refractive_index_at_589_nm_by_polarisation": {"along a": 2.3, "along b": 1.87, "along c": 2.28}, "birefringence_at_long_wavelengths": 0.346, "birefringence_at_589_nm": 0.428, "abbe_number": null, "onset_of_direct_absorption_at_1_per_μm_eV": 1.74, "onset_above_band_gap_eV": 0.07, "onset_of_direct_absorption_at_10_per_μm_eV": 3.35, "direct_absorption_at_589_nm_per_μm": 4.1, "efficiency_of_an_ideal_solar_cell_0.5_μm_thick_by_direct_absorption_percent": 23.9}, "structure": {"origin_choice": 2, "cell": {"a": 5.883, "b": 14.037, "c": 23.831}, "sites": [["Cs", "16g", 0.125, 0.125, 0.3], ["Cr", "8a", 0.125, 0.125, 0.125], ["Ti", "8b", 0.125, 0.125, 0.625], ["S", "32h", 0.1182, 0.2785, 0.8268]], "relaxed_in": "r²SCAN+rVV10", "starting_structure": "a calculated one from the Alexandria database"}, "ground_state": {"method": "r²SCAN+rVV10", "program": "dft", "energy_above_hull_meV_per_atom": 58, "magnetic_order": "ferromagnetic", "kind_of_order_is_decided_in_this_method": false}, "notes_on_the_results": {"notes": ["Every transition is moved up by 1.30 eV, which makes the least direct gap 1.73 eV, as in HSE06. The band gap in HSE06 is 1.67 eV, and without phonons nothing is absorbed between the two.", "The transition across r²SCAN+rVV10's least direct gap, at Γ, is weak: its Kane energy 2|p|²/m is 0.03 eV, as a mean over polarisations (0.09 along a, 0.00 along b and 0.00 along c). The first transition at that point whose mean Kane energy is 1 eV or more lies 2.04 eV higher.", "Some polarisation reaches 1 per μm at 1.73 eV, and at 1.84 eV all of them do, a spread of 0.12 eV. By axis, it is first reached at 1.73 eV along a, 1.76 eV along b and 1.84 eV along c.", "Up to 9 eV, the mean ε₂, smoothed by 0.1 eV, has peaks of 0.77 at 1.9 eV and 5.1 at 6.6 eV.", "Light of 589 nm lies above the direct gap, so the index there is the real part of a complex one, which we haven't tested and which can change fast with the wavelength. The mean index rises by 0.0017 from 656 to 486 nm, for an Abbe number of 691.1, which doesn't count, since the crystal absorbs at or near those wavelengths.", "Sunlight (AM1.5G) offers 23.4 mA/cm² above the band gap of 1.67 eV, of which a film 500 nm thick on a mirror, with no reflection at its front, absorbs 19.1 by direct transitions. With only the radiative loss of a perfect absorber with that gap, a film's efficiency would be 23.9%. That is as uncertain as the absorption near the edge.", "The shift exceeds the gap that it corrects, so the strength of the absorption near the edge is uncertain. Where that absorption is strong, the index is uncertain too, even at long wavelengths. In a magnet one shift for all transitions is crude, and those within an ion's own shell, which colour many such crystals, are missing.", "The remaining notes are on the crystal's structure and ground state.", "The magnetic order is undecided, since the lowest states are too close to rank with confidence.", "The gap depends on the order: in r²SCAN+rVV10 and on the same k-points, another state, with opposed spins and no net moment, has a gap that is 0.11 eV wider."]}, "run_times": {"this_property": ["HSE06 single point with band energies (16 atoms, 24 k-points, bands at 2 k-points, spin-polarised): 68 s on 16 vCPUs (Intel Xeon).", "r²SCAN+rVV10 single point with independent-particle optics (16 atoms, 80 k-points, 40-point k-mesh for the optics, 178 bands, k·p interpolation between the k-points, spin-polarised): 76 s on 16 vCPUs (Intel Xeon).", "r²SCAN+rVV10 single point with independent-particle optics (16 atoms, 80 k-points, 1 k-point for the optics, 42 empty bands, spin-polarised): 57 s on 16 vCPUs (Intel Xeon).", "Together these used 54 vCPU-minutes."]}}